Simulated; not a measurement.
{"formula": "Sr4Ir0.25Pd0.75O6", "space_group": "R-3c", "property": "random alloy", "of": {"alloy": "Sr4Ir1-xPdxO6", "x": 0.75}, "method": {"name": "r²SCAN on a special quasirandom cell of 88 atoms, at 0 K and without the entropy of mixing; the gap is HSE06's without spin–orbit coupling, from that cell's highest filled level to its lowest empty one", "program": "The DFT code, and icet 4.0 for the arrangement", "known_error": "In our one test on a magnet of a 4d or 5d metal HSE06's gap was about 2 eV wider than the measured one, and in 44 magnetic insulators of 3d metals it missed by 0.7 eV on average."}, "notes": ["The gap is that of one small arrangement, whose outermost levels may lie on a few atoms, so it can differ in a larger cell.", "In our tests two codes' mixing energies differed by up to 1.3 meV per atom, which here would be 0.08 eV in the interaction parameter.", "Without a U, r²SCAN's gap in a compound with moments on an open d shell can be several times too narrow, or missing.", "HSE06 can hold up the moments of an open d shell, and open a false gap in a compound that is really a metal, or make a real gap far too wide.", "r²SCAN can choose the wrong magnetic order for an end member, or give one to a crystal that really has none.", "Spin–orbit coupling is left out, though it is strong on Ir, and can change or remove the moments, and with them the order and any gap.", "The cell holds only 2 Ir atoms, so it is a rough stand-in for a random alloy.", "The distances are means over each shared site's 6 nearest atoms.", "The formation energy is relative to fcc Sr (ferromagnetic in r²SCAN, unlike the real metal; the moments lower that metal by about 8 meV per Sr atom), fcc Pd (ferromagnetic in r²SCAN, unlike the real metal; the moments lower that metal by about 10 meV per Pd atom), fcc Ir and O₂ molecules."], "structure": {"cell": {"a": 9.734, "c": 11.888}, "sites": [["Sr", "6a", 0, 0, 0.25], ["Sr", "18e", 0.3686, 0, 0.25], [{"Ir": 0.25, "Pd": 0.75}, "6b", 0, 0, 0], ["O", "36f", 0.027, 0.1847, 0.4005]], "relaxed_in": "r²SCAN", "starting_structure": "one between the relaxed Sr4IrO6 and Sr4PdO6, both begun in the structure of Sr4IrO6, which is a measured one from the Crystallography Open Database"}, "values": {"band_gap_eV": 1.66, "mixing_energy_meV_per_atom": 0.2, "interaction_parameter_eV_per_shared_site": 0.01, "formation_energy_eV_per_atom": -2.457, "net_spin_moment_μB_per_atom": 0.02, "mean_sizes_of_spin_moments_in_atomic_spheres_μB": {"Ir": 0.47}, "density_g_per_cm3": 5.87, "volume_Å3_per_atom": 14.78, "volume_above_vegards_law_percent": 0.0, "mean_nearest_neighbour_distances_Å": {"Ir–O": 2.06, "Pd–O": 2.06}}, "ground_state": {"method": "r²SCAN", "program": "dft", "energy_above_hull_meV_per_atom": 5}, "notes_on_the_results": {"notes": ["Among measured and predicted phases the hull is of Sr4PdO6 (R-3c), Sr3IrO6 (P1), SrO (Fm-3m) and Sr2PdO3 (Immm), and lies 5 meV per atom below the end members in this structure, from which the mixing energy is taken.", "The cell's spins were started in the ferromagnetic order that was found for Sr4IrO6. No other start was tried, so a lower state may exist, and a real alloy's spins may be disordered. The mixing energy is taken from each end member's own lowest state, which for Sr4PdO6 has no moments.", "The structure is the supercell's average, in Sr4IrO6's symmetry, and the atoms lie up to 0.04 Å from its sites. A learned potential took the relaxation's first steps, and DFT finished it."]}, "run_times": {"this_property": ["The learned potential PET-MAD, first guess at the structure, which DFT may not use, 2 runs (22 atoms): 10 to 13 s each on 4 vCPUs (Intel Xeon).", "r²SCAN single point, 3 runs (22 atoms): from 12 s (108 k-points, light settings) to 17 s (32 k-points, spin-polarised) on 4 vCPUs (AMD EPYC), summing to 41 s.", "r²SCAN single point, 25 runs (spin-polarised): from 5 s (22 atoms, 100 k-points, light settings) to 91 s (88 atoms, 32 k-points, light settings) on 16 vCPUs, summing to 12 min.", "r²SCAN relaxation, 7 runs (spin-polarised): from 15 s (22 atoms, 128 k-points, 5 steps) to 2.8 min (88 atoms, 24 k-points, 6 steps) on 16 vCPUs (AMD EPYC), summing to 7.5 min.", "r²SCAN single point with band energies, 3 runs (22 atoms, 128 k-points, spin-polarised): from 22 s (bands at 22 k-points) to 40 s (bands at 131 k-points) on 16 vCPUs (AMD EPYC), summing to 87 s.", "r²SCAN single point with band energies (22 atoms, 36 k-points, bands at 18 k-points, spin-polarised): 35 s on 4 vCPUs (Intel Xeon 6975P-C).", "r²SCAN+SOC single point with band energies, 2 runs (22 atoms, 36 k-points): 2.0 min (bands at 18 k-points) and 8.5 min (with a search for the band edges over many further k-points) on 16 vCPUs (AMD EPYC).", "r²SCAN single point, 2 runs (22 atoms): 37 s (32 k-points, spin-polarised) and 43 s (128 k-points) on 4 vCPUs (Intel Xeon).", "r²SCAN single point (88 atoms, 48 k-points, spin-polarised): 6.6 min on 16 vCPUs (Intel Xeon).", "r²SCAN relaxation (22 atoms, 32 k-points, 5 steps): 17 s on 4 vCPUs (Intel Xeon).", "r²SCAN relaxation (88 atoms, 3×3×3 k-mesh, spin-polarised, 6 steps): 9.9 min on 16 vCPUs (Intel Xeon).", "r²SCAN single point with band energies, 3 runs: from 10 s (22 atoms, 32 k-points, bands at 42 k-points) to 19 min (88 atoms, 48 k-points, bands at 82 k-points, spin-polarised) on 16 vCPUs (Intel Xeon), summing to 30 min.", "r²SCAN single point with band energies, 2 runs (22 atoms, 32 k-points): 13 s (bands at 4 k-points) and 15 s (bands at 6 k-points) on 4 vCPUs (Intel Xeon).", "The learned potential PET-OMat, relaxations of the shaken end members, with the choice of their supercell (88 atoms): 38 s on 4 vCPUs (AMD EPYC).", "icet and the learned potential PET-OMat, search for a special quasirandom structure, and its relaxation to start DFT from (88 atoms): 40 s on 4 vCPUs (AMD EPYC).", "HSE06 single point with band energies (88 atoms, 8 k-points, bands at 1 k-point, spin-polarised): 8.2 min on 32 vCPUs (Intel Xeon).", "Together these used 26 vCPU-hours.", "Of these, the runs added for a random alloy's supercell (methods run: a learned potential, r²SCAN, HSE06) used 23 vCPU-hours.", "A calculation may also rest on runs that weren't added for it.", "Its runs, timed or not, include those on its pure end members."]}}